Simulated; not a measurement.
{"formula": "Cs3AcBi2Se6", "space_group": "C2/m", "property": "effective masses", "method": {"name": "r²SCAN+rVV10 without spin–orbit coupling or phonons, as the bare bands' conductivity masses, averaged over each edge's carriers at 300 K", "program": "The DFT code and BoltzTraP2 26.3.1", "known_error": "Without spin–orbit coupling, masses in compounds of Tl, Pb, Bi, Po or At can be far off, and in our tests on two lead chalcogenides were about four times the measured ones or more."}, "notes": ["A carrier's mass is the harmonic mean over directions.", "The distance to the next band is the least at one k-point, among the states within 0.1 eV of the edge.", "Spin–orbit coupling on its heavy atoms can change the masses markedly.", "Coordinates of k are in the reciprocal axes of the conventional cell.", "The remaining notes are on the crystal's structure and ground state.", "Without spin–orbit coupling, the gap in r²SCAN+rVV10 of a compound of Pb, Bi or Po can be far wider than the real one, as it is in PbTe and Bi₂Te₃.", "With spin–orbit coupling a gap in r²SCAN+rVV10 is usually too narrow, so it needn't be nearer the real one than the gap without."], "structure": {"cell": {"a": 7.623, "b": 13.203, "c": 8.738, "beta": 106.94}, "sites": [["Cs", "2a", 0, 0, 0], ["Cs", "4g", 0, 0.3359, 0], ["Bi", "4h", 0, 0.1668, 0.5], ["Ac", "2d", 0, 0.5, 0.5], ["Se", "4i", 0.2185, 0, 0.6949], ["Se", "8j", 0.2389, 0.3268, 0.6964]], "relaxed_in": "r²SCAN+rVV10", "starting_structure": "a calculated one from the Alexandria database"}, "values": {"electron_mass_mₑ": 0.7, "electron_masses_by_direction_mₑ": {"at 9° from a": 0.45, "along b": 0.59, "at 9° from the normal to the ab plane": 2.8}, "electron_density_of_states_mass_mₑ": 0.87, "effective_density_of_conduction_states_at_300_K_per_cm3": 2e+19, "conduction_bottom_at": "zone-boundary point k = (0, 0, 0.5)", "distance_to_the_next_conduction_band_eV": 0.7, "hole_mass_mₑ": 2.0, "hole_masses_by_direction_mₑ": {"at 11° from a": 1.3, "along b": 1.8, "at 11° from the normal to the ab plane": 6.0}, "hole_density_of_states_mass_mₑ": 4.7, "effective_density_of_valence_states_at_300_K_per_cm3": 2.5e+20, "valence_top_at": "near k = (0.12, 0, −0.24)", "distance_to_the_next_valence_band_eV": 0.02}, "ground_state": {"method": "r²SCAN+rVV10", "program": "dft", "energy_above_hull_meV_per_atom": 3, "magnetic_order": "none"}, "run_times": {"this_property": ["r²SCAN+rVV10 single point with band energies, 5 runs (12 atoms, 3×3×3 k-mesh): from 25 s (bands at 52 k-points) to 77 s (bands at 320 k-points) on 16 vCPUs, summing to 3.9 min.", "r²SCAN+rVV10 single point with band energies (12 atoms, 3×3×3 k-mesh, bands at 1 k-point): 60 s on 4 vCPUs (Intel Xeon).", "BoltzTraP2, band interpolation and Boltzmann transport (12 atoms, 6 bands, 560 irreducible k-points): 6 s on 4 vCPUs (Intel Xeon).", "Together these used 67 vCPU-minutes."]}}